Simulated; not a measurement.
{"formula": "AlV2O4", "space_group": "I4_1/amd", "property": "surface energy and work function", "of": {"face": "(1 1 0)", "terminations": ["Al, with V2O4 at 1.04 Å beneath it as cut", "V2O4, with Al at 1.04 Å beneath it as cut"]}, "method": {"name": "r²SCAN on a slab", "program": "dft", "known_error": "In our r²SCAN tests on four faces of Fe and Ni, work functions were 0.25 to 1.0 eV too low, and Fe's mean surface energy matched measurement; other magnets' are untested."}, "notes": ["The slab was started in the crystal's magnetic order, and no other was tried at the face.", "The surface stress is rough: in our test on one face of a metal, it went from 0.8 to 1.9 N/m with the mesh and the thickness.", "The moments are sizes, for each element's outermost atoms, however deep those lie. Each is within a sphere whose radius is about 0.4 of its atom's shortest bond, so a change in that bond at the face changes the value by that alone.", "The cut breaks 11.9 V–O (2.09 Å) and 5.9 Al–O (1.78 Å) bonds per nm², for the two new faces together.", "The slab's two sides differ, so its energy and stress are their means, and any pair of numbers is in the order of the terminations.", "In r²SCAN+U (U = 1 eV on V) the crystal is a metal. Here it's relaxed and cut without the U, since our slabs can't be started from the orbitals that it fills with one. The slab's d or f electrons may still have settled in other orbitals than the crystal's, which isn't checked directly.", "The slab's atoms weren't shaken in DFT, so any distortion that orders the orbitals at the face may have been missed. In our tests with a U on six faces whose ions have a choice of orbitals, shaking lowered two surface energies, by 12 and 23%.", "The slab is bare and stoichiometric. A learned potential (PET-OMat) chose its cut and starting positions, from which r²SCAN relaxed it, with its middle held. A reconstruction may have been missed, and no other thickness was tried.", "The remaining notes are on the crystal's structure and ground state.", "Without a U, r²SCAN can turn an insulating oxide or halide with moments into a metal.", "r²SCAN can give a metal moments that are too large, or that the real one lacks, and can choose the wrong order."], "caution": "Some of these results are doubtful; see the notes after them.", "structure": {"origin_choice": 2, "cell": {"a": 5.847, "c": 8.2}, "sites": [["Al", "4a", 0, 0.75, 0.125], ["V", "8d", 0, 0, 0.5], ["O", "16h", 0, -0.0014, 0.2496]], "relaxed_in": "r²SCAN", "starting_structure": "a calculated one from the Materials Project", "slab": {"atoms": 42, "thickness_A": 12.5, "surface_cell": {"a": 5.8, "b": 5.8, "gamma": 90.0}}}, "values": {"mean_surface_energy_J_per_m2": 1.97, "work_function_eV": [4.63, 4.03], "mean_tensile_surface_stress_averaged_over_directions_N_per_m": 1.1, "outer_atoms_move_out_from_slab_middle_A": [{"Al": 0.03}, {"O": -0.07, "V": -0.17}], "moment_within_spheres_of_topmost_atoms_μB": [{"V": 1.73}, {"V": 1.28}], "their_moment_within_spheres_in_the_crystal_μB": [{"V": 1.77}, {"V": 1.77}]}, "ground_state": {"method": "r²SCAN", "program": "dft", "energy_above_hull_meV_per_atom": 0, "magnetic_order": "antiferromagnetic"}, "notes_on_the_results": {"notes": ["The final run, on a finer mesh than the relaxation's, leaves forces of up to 0.09 eV/Å, so the moves are rough.", "Another cut of this face gives 1.91 J/m².", "The remaining notes are on the crystal's structure and ground state.", "The crystal's structure is within 0.1 Å of space group Fd-3m.", "In its magnetic order, a distortion strains the crystal by up to 0.8%, which is averaged out in the structure that is given."]}, "run_times": {"this_property": ["The learned potential PET-OMat, first guess at the structure, which DFT may not use (14 atoms): 10 s on 4 vCPUs (AMD EPYC).", "The learned potential PET-OMat, screening and relaxations of candidate slabs, 4 runs: from 1.7 min (at most 96 atoms, 1 face) to 4.2 min (at most 96 atoms, 12 faces) on 16 vCPUs, summing to 10 min.", "r²SCAN relaxation in a fixed cell, with its SCF unconverged, 2 runs (spin-polarised, cell with vacuum): 24 min (84 atoms, 25 k-points) and 28 min (42 atoms, 49 k-points, 1 step) on 16 vCPUs (AMD EPYC).", "r²SCAN relaxation in a fixed cell, 2 runs (spin-polarised, cell with vacuum): 26 min (42 atoms, 49 k-points, 13 steps) and 2.8 h (84 atoms, 25 k-points, 11 steps) on 32 vCPUs (AMD EPYC).", "r²SCAN relaxation in a fixed cell, 5 runs (spin-polarised, cell with vacuum): from 10 min (42 atoms, 49 k-points, 10 steps) to 63 min (84 atoms, 25 k-points, 6 steps) on 16 vCPUs, summing to 2.8 h.", "r²SCAN single point, 13 runs (spin-polarised): from 69 s (14 atoms, 1,400 k-points) to 57 min (84 atoms, 49 k-points, cell with vacuum) on 16 vCPUs, summing to 2.6 h.", "r²SCAN single point with band energies (84 atoms, 49 k-points, bands at 16 k-points, spin-polarised, cell with vacuum): 52 min on 16 vCPUs (Intel Xeon).", "Together these used 220 vCPU-hours.", "These runs were for 7 cuts of its faces together."]}}